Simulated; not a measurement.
{"formula": "CoV2O6", "space_group": "P-1", "property": "relaxed structure and formation energy", "method": {"name": "r²SCAN+U (U = 2.3 eV on Co and 1 eV on V)", "program": "dft", "known_error": "On oxides and halides with a U in our tests, it missed measured formation enthalpies by 0.03 eV per atom and volumes by 1% on average. Its competing phases and elements may have used any of our builds. Put on one zero, their energies agreed within 0.13 meV per atom in nine of ten, but about one magnetic run in fifty ended in another state."}, "notes": ["A learned potential took the relaxation's first steps, and DFT finished it. No distortion of lower symmetry was looked for, except any that an order of spins or orbitals brings, so the crystal may be unstable against one.", "The hull is built from a list of measured and predicted phases of these elements, in the same method. Most of those were relaxed by a learned potential and then loosely by DFT, which in a few left the potential's cell as it was.", "The energies of the metals with a U, and of O₂, F₂ and Cl₂, each have a shift that is fitted to measured formation enthalpies.", "A label such as Co1 counts that element's sites, in the structure's order.", "The formation energy is relative to Co's fitted energy, V's fitted energy and O₂'s fitted energy.", "In our tests on oxides, the gap in r²SCAN with a U missed measured ones by 0.5 eV on average, and was about as often too wide as too narrow.", "r²SCAN+U can choose the wrong magnetic order, or give one to a crystal that really has none."], "caution": "Some of these results are doubtful; see the notes after them.", "values": {"formation_energy_eV_per_atom": -2.123, "energy_above_hull_meV_per_atom": 0, "band_gap_eV": 1.9, "gap_is_direct": false, "least_direct_gap_eV": 2.06, "density_g_per_cm3": 4.28, "volume_Å3_per_atom": 11.06, "magnetic_order": "ferromagnetic", "kind_of_order_is_decided_in_this_method": false, "net_moment_μB_per_formula_unit": 3.0, "dimensions_of_bonding": 3, "is_polar": false, "nearest_neighbours_Å": {"V–O": 1.61, "Co–O": 1.99}, "neighbours": {"Co1": "6 O (2 at 1.99, 2 at 2.04 and 2 at 2.05 Å) [CoO₆ octahedron, angles 85 to 95°]", "Co2": "6 O at 2.03 to 2.13 Å [CoO₆ octahedron, angles 81 to 104°]", "V1": "4 O (1 at 1.67, 1 at 1.69 and 2 at 1.78 Å) [VO₄ tetrahedron, angles 105 to 114°]", "V2": "6 O at 1.62 to 2.35 Å [VO₆ octahedron, uneven bonds, angles 74 to 103°]", "V3": "6 O (5 at 1.61 to 2.11 and 1 at 2.38 Å) [VO₆ octahedron, uneven bonds, angles 74 to 103°]", "O1, O2 and O3": "1 V at 1.69 to 1.71 Å and 2 Co at 2.03 to 2.08 Å", "O4": "3 V (1 at 1.67, 1 at 2.35 and 1 at 2.38 Å)", "O5 and O6": "3 V at 1.78 to 2.13 Å", "O7 and O8": "1 V at 1.61 to 1.62 Å and 1 Co at 1.99 to 2.08 Å (V–O–Co 147 to 150°)", "O9": "2 V at 1.87 Å (118° apart) and 1 Co at 2.13 Å"}, "shortest_distances_of_other_pairs_Å": {"Co–Co": 2.93, "V–V": 3.21, "Co–V": 3.37}, "lowest_mixture_of_other_formulas": [{"formula": "Co2V2O7", "space_group": "P2_1/c", "share_of_atoms": 0.611, "formation_energy_eV_per_atom": -2.01, "structure_is_from": "the Materials Project"}, {"formula": "V2O5", "space_group": "P4/n", "share_of_atoms": 0.389, "formation_energy_eV_per_atom": -2.296, "structure_is_from": "our own calculations"}], "energy_above_that_mixture_meV_per_atom": -2}, "measured": ["Measured at an unlisted temperature: a = 4.806 Å, b = 7.164 Å, c = 8.872 Å, α = 102.05°, β = 90.29° and γ = 93.66° (Müller-Buschbaum and Kobel, Journal of Alloys and Compounds, 1991; COD 2002873). The relaxed volume is 0.2% larger. In the measured cell, the relaxed fractional coordinates put every atom within 0.05 Å of its measured place.", "Measured: saturation moment per atom 0.3556 μB (single crystal, in a saturating field, magnetisation).", "Measured: saturation moment per atom 0.3222 μB (powder, in a saturating field, 2 K, magnetisation isotherm).", "Measured: volume 11.04 Å³/atom (diffraction)."], "structure": {"cell": {"a": 4.799, "b": 7.198, "c": 8.866, "alpha": 102.11, "beta": 90.15, "gamma": 93.88}, "sites": [["Co", "1a", 0, 0, 0], ["Co", "2i", 0.0137, 0.0143, 0.6671], ["V", "2i", 0.1196, 0.5823, 0.7632], ["V", "2i", 0.4545, 0.7121, 0.1066], ["V", "2i", 0.4583, 0.7122, 0.4687], ["O", "2i", 0.1076, 0.8211, 0.8009], ["O", "2i", 0.172, 0.8446, 0.1405], ["O", "2i", 0.173, 0.8438, 0.48], ["O", "2i", 0.2029, 0.5237, 0.2536], ["O", "2i", 0.2981, 0.5252, 0.5858], ["O", "2i", 0.2976, 0.5273, 0.9224], ["O", "2i", 0.3412, 0.1686, 0.3936], ["O", "2i", 0.3443, 0.1676, 0.9897], ["O", "2i", 0.3654, 0.2171, 0.7011]], "relaxed_in": "r²SCAN+U (U = 2.3 eV on Co and 1 eV on V)", "before_relaxation": {"source": "a measured one from the Crystallography Open Database", "space_group": "P-1", "cell": {"a": 4.806, "b": 7.164, "c": 8.872, "alpha": 102.05, "beta": 90.29, "gamma": 93.66}, "sites": [["Co", "1a", 0, 0, 0], ["Co", "2i", 0.0203, 0.0199, 0.6685], ["V", "2i", 0.1206, 0.5806, 0.7628], ["V", "2i", 0.455, 0.7115, 0.1067], ["V", "2i", 0.4593, 0.7121, 0.4699], ["O", "2i", 0.1095, 0.8202, 0.8011], ["O", "2i", 0.1701, 0.8442, 0.1387], ["O", "2i", 0.1745, 0.8452, 0.4808], ["O", "2i", 0.2015, 0.5236, 0.2534], ["O", "2i", 0.2989, 0.5238, 0.5857], ["O", "2i", 0.2989, 0.5254, 0.922], ["O", "2i", 0.3415, 0.1671, 0.3931], ["O", "2i", 0.3469, 0.1657, 0.9888], ["O", "2i", 0.3632, 0.215, 0.7008]]}}, "notes_on_the_results": {"notes": ["Another state ties with parallel spins, which are shown by convention.", "Through its 6 O, Co1 shares edges with 2 Co, and corners with 6 V. Through its 6 O, Co2 shares edges with 2 Co, and corners with 7 V. Through its 4 O, V1 shares corners with 2 Co and 6 V (V–O–V 121 to 133°). Through their 6 O, V2 and V3 each share edges with 2 V, and corners with 4 Co and 3 V (V–O–V 121 to 133°).", "The V₂O₅ in the mixture lies 11 meV per atom below a measured form, which is in space group Pmmn (COD 2020756).", "Another structure of this formula, one from the Materials Project in space group C2/m, lies 2 meV per atom below the crystal, which counts as a tie, and has nearly the same volume.", "The magnetic order is undecided, since the lowest states are too close to rank with confidence.", "Occupations of the d shells' natural orbitals, out of 1 for each spin, with U = 2.3 eV on Co and 1 eV on V: Co1, majority 1.00, 0.99 × 2, 0.98, 0.97 and minority 0.97 × 2, 0.13 × 2, 0.04; Co2, majority 1.00, 0.99 × 2, 0.98, 0.97 and minority 0.98 × 2, 0.13, 0.11, 0.04; V1, majority 0.36 × 2, 0.33, 0.29 × 2 and minority 0.36, 0.34, 0.32, 0.28, 0.25; V2, majority 0.38, 0.36, 0.31, 0.30, 0.28 and minority 0.37, 0.34, 0.31, 0.28, 0.25. Other sites are left out.", "The electrons with a U may settle in several states, and this is the lowest that a search found in this cell.", "The band gap runs from the top of the valence bands at the zone-boundary point k = (0, 0.5, −0.5) in the minority spin to the bottom of the conduction bands at the zone-boundary point k = (0.5, 0, 0) in the other. The least direct gap within one spin lies at a point near k = (0.5, −0.14, 0.17). Here k is in the reciprocal axes of the conventional cell."]}, "run_times": {"relaxation_and_ground_state": ["The learned potential PET-OMat, first guess at the structure, which DFT may not use (27 atoms): 9 s on 4 vCPUs (Intel Xeon).", "r²SCAN+U single point, 34 runs: from 7 s (27 atoms, 24 k-points, spin-polarised, light settings) to 2.5 min (27 atoms, 360 k-points) on 16 vCPUs, summing to 19 min.", "r²SCAN+U single point (27 atoms, 36 k-points, light settings): 20 s on 4 vCPUs (AMD EPYC).", "r²SCAN+U search for the lowest filling of the orbitals, 2 runs (27 atoms, 12 k-points, spin-polarised, light settings): 33 s to 5.2 min each on 4 vCPUs (Intel Xeon).", "r²SCAN+U relaxation, 3 runs (27 atoms): from 21 s (36 k-points, 9 steps) to 35 s (160 k-points, 4 steps) on 16 vCPUs (AMD EPYC), summing to 86 s.", "r²SCAN+U single point with band energies, 3 runs (27 atoms, 160 k-points, spin-polarised): from 39 s (bands at 53 k-points) to 76 s (bands at 130 k-points) on 16 vCPUs (AMD EPYC), summing to 2.8 min.", "Together these used 6.7 vCPU-hours."]}}